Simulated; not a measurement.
{"formula": "Ni3(P2O7)2", "space_group": "P-1", "property": "orbital make-up of the electronic states", "method": {"name": "r²SCAN+U+rVV10 (U = 2.4 eV on Ni), with Löwdin's projections of the states", "program": "our DFT code", "known_error": "In our tests on eleven compounds of Cr to Ni, VASP's U, which acts on other orbitals than our DFT code's, gave the d states 1 to 9 points more of the valence edge, in one made the lowest empty state another band's, and moved the d states' centre up by up to 0.4 eV and the anion's p down by up to 0.6 in the five where those were compared, while another choice of orbitals often changes a share by 10 to 60% of itself."}, "notes": ["Our DFT code projects the states on free atoms' orbitals, made orthogonal by Löwdin's method, and our own script averages over energy, so counts and shares are approximate.", "A shell's centre is the mean energy of the middle 80% of its filled states, over all its element's atoms, and its marks are the means around their 10% and 90% points. Its count includes its share of the bonds, so a formally empty shell has one too.", "What a shell has below the lowest energy that is counted, as in the 2s bands of N, O and F, is left out, so its count can be short.", "Energies are from the valence-band top, and states are counted down to −12 eV. A shell may have gaps between its marks, so its centre is a mean and needn't be a level. Weight in a distant band can pull a mark far out, and the centre too.", "The U lowers the filled states of the shell that it acts on and raises the empty ones, so these figures depend on its size.", "The shares of the highest filled and the lowest empty state are means over any states that are degenerate with them. Those within 0.3 eV can differ, since a flatter band nearby can outweigh that state.", "The rest of the states lies in shells that aren't named, such as most elements' outer s, or in no orbital, as between the atoms. Most metals' empty p shells aren't projected on, so their neighbours' counts and shares take in part of that weight.", "The remaining notes are on the crystal's structure and ground state.", "In our tests on oxides, the gap in r²SCAN with a U missed measured ones by 0.5 eV on average, and was about as often too wide as too narrow.", "r²SCAN+U+rVV10 can choose the wrong magnetic order, or give one to a crystal that really has none."], "caution": "The crystal's structure or ground state is in some doubt; see the notes after the results.", "structure": {"cell": {"a": 5.177, "b": 6.267, "c": 15.379, "alpha": 84.56, "beta": 78.77, "gamma": 72.87}, "sites": [["Ni", "2i", -0.0057, 0.1925, 0.3182], ["Ni", "2i", 0.1845, 0.7959, 0.0979], ["Ni", "2i", 0.2622, 0.4284, 0.8264], ["P", "2i", 0.1251, 0.6664, 0.3005], ["P", "2i", 0.291, 0.2913, 0.0422], ["P", "2i", 0.4012, 0.8888, 0.8176], ["P", "2i", 0.3949, 0.3206, 0.4272], ["O", "2i", 0.0545, 0.4823, 0.7111], ["O", "2i", -0.0451, 0.891, 0.3347], ["O", "2i", 0.1045, 0.5027, 0.0883], ["O", "2i", 0.1557, 0.1068, 0.0529], ["O", "2i", 0.2048, 0.1222, 0.8348], ["O", "2i", 0.2698, 0.7407, 0.7787], ["O", "2i", 0.2965, 0.7453, 0.581], ["O", "2i", 0.2707, 0.1529, 0.3998], ["O", "2i", 0.2599, 0.365, 0.5238], ["O", "2i", 0.3238, 0.6829, 0.2138], ["O", "2i", 0.3188, 0.0998, 0.2292], ["O", "2i", 0.3191, 0.5472, 0.369], ["O", "2i", 0.4158, 0.3404, 0.9467], ["O", "2i", 0.4375, 0.7814, 0.9142]], "relaxed_in": "r²SCAN+U+rVV10 (U = 2.4 eV on Ni)", "starting_structure": "a calculated one from the Materials Project"}, "values": {"filled_shells": {"Ni 3d": {"electrons_per_atom": 8.1, "centre_eV": -2.61, "lower_mark_eV": -5.4, "upper_mark_eV": -0.8}, "P 3p": {"electrons_per_atom": 1.1, "centre_eV": -5.6, "lower_mark_eV": -9.2, "upper_mark_eV": -2.1}, "O 2p": {"electrons_per_atom": 5.0, "centre_eV": -3.28, "lower_mark_eV": -7.1, "upper_mark_eV": -0.7}}, "shares_within_0.3_eV_of_the_valence_band_top_percent": {"O 2p": 76, "Ni 3d": 21, "the rest": 2}, "shares_within_0.3_eV_of_the_conduction_band_bottom_percent": {"O 2p": 73, "Ni 3d": 23, "P 3p": 1, "the rest": 3}, "shares_of_the_highest_filled_state_percent": {"O 2p": 75, "Ni 3d": 22, "P 3p": 1, "the rest": 3}, "shares_of_the_lowest_empty_state_percent": {"O 2p": 72, "Ni 3d": 24, "P 3p": 1, "the rest": 3}}, "ground_state": {"method": "r²SCAN+U+rVV10", "program": "our DFT code", "energy_above_hull_meV_per_atom": 113, "magnetic_order": "antiferromagnetic"}, "notes_on_the_results": {"notes": ["The remaining notes are on the crystal's structure and ground state.", "The crystal's relaxation moved far from the starting structure.", "The electrons with a U may settle in several states, and this is the lowest that a search found in this cell."]}, "run_times": {"this_property": ["Our DFT code, r²SCAN+U+rVV10 single point with density of states (84 atoms, 45 k-points, 240-point k-mesh for the density of states, spin-polarised): 52 min on 16 vCPUs (Intel Xeon)."]}}